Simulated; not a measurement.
{"material": "amorphous SrTiO₃", "defect": "N in place of O", "method": "These results are calculated by density functional theory, in the hybrid HSE06 unless a key names another functional. The film is modelled by 6 periodic cells, with no surface, which were chosen from 8 for a low energy and a wide gap. First the learned potential PET-MAD-S 1.6 quenched them from the melt at about 60 K/ps, with springs to keep hot anions from pairing. r²SCAN then aged each by keeping whichever of over 100 local disturbances lowered it, and r²SCAN+rVV10 relaxed it to zero stress. Plain r²SCAN then relaxed its atoms once more. Each site is a random O atom of a cell. The film only relaxes about the defect, and isn't melted or annealed with it, so an impurity that was there during growth may be bonded otherwise. Our plane-wave PAW DFT code relaxed each charge at fixed volume and spin, first in r²SCAN (500 eV) from distorted starts and from the neighbouring charges' structures, and then in HSE06 (450 eV) from the best of those, at Γ. Spin–orbit coupling and zero-point motion are left out. Charged cells have Kumagai and Oba's correction, and vertical levels that of Gake et al., both in our own code, with the film's dielectric constants from perturbation theory in r²SCAN, at Γ in one to three of its cells.", "known_error": "In our tests, mostly on vacancies, H and main-group guests in oxides and nitrides, a site's thermodynamic level in HSE06 moved by 0.05 eV in VASP at the same structures (root mean square), by 0.2 in a cell four times as large, and by 0.2 with 60% more starts, which moved a mean of six sites by 0.1. Most hardly moved, and a few by 1 eV or more. Those starts moved HSE06's vertical levels by 0.4 eV, and formation energies in both HSE06 and r²SCAN by 0.2, apart from two sites in Si₃N₄. Where we compared them, HSE06's gaps of such cells lay from about 1.5 eV under measured ones (SiO₂ and AlN) to about 1 over (Nb₂O₅), so whether a level near an edge is in a real film's gap isn't settled.", "check_against_measurements": "In HSE06, eleven vertical levels in amorphous oxides were 0.9 eV from measured absorption, photoemission and detrapping energies (root mean square), which misses our bar of 0.6, though an absorption also has the attraction that these leave out. The error in a change was 1.2 eV, against 2.1 for predicting none. HSE06's thermodynamic levels in two silicate glasses failed against redox potentials in melts: under 80% of pairs were in order, and changes were worse than predicting none. A melt compensates each charge and these cells don't, and the errors follow the defect's charge, by about 1 eV for each unit.", "definitions": "A level is the Fermi level at which two relaxed charges are equal in energy, whatever barrier lies between them. A vertical level keeps the atoms of its first charge, and has no attraction between electron and hole. Each method's edges are its own highest filled and lowest empty levels of the same cell with nothing added. They can be tail states, and they and the film's own traps can lie on the miscoordinated atoms that a fast quench leaves. U is the level at which a charge gains an electron less that at which it loses one. It is given only at sites where every carrier is on or beside the defect, so its mean needn't be the difference of the mean levels. A carrier counts as spread if under about half of it lies in a sphere of 15 atoms' volume. So small a cell can't hold a shallow, hydrogen-like state. A state with no unpaired electron is spin-restricted. Each method has its own state of each charge, which is the lowest that it found, except that one with a spread carrier has to be 0.7 eV lower to count, and one with a carrier trapped elsewhere 0.5 eV. Charges that weren't tried can be lower, as the film itself can trap further carriers. A bond is any contact within 0.45 Å of the covalent radii's sum that no third atom bridges at over 80°. Formation energies have the Fermi level at the method's own valence edge, and exchange atoms with N₂ molecules and O₂ molecules. They leave out what the glass itself gained, where undoing the defect shows a gain. An atom's spin or share is that in its Voronoi cell.", "charges_tried": ["+1", "0", "−1"], "site": "3 of 6", "place_angstrom": [7.1, 1.14, 0.83], "bonds_of_the_O_that_was_there_in_r2scan": "Ti at 1.82, Sr at 2.45, Sr at 2.54, Sr at 2.55 Å", "the_host_cells_atoms_by_number_of_bonds_in_r2scan": {"O": {"3": 5, "4": 50, "5": 7, "6": 1}, "Sr": {"6": 7, "7": 8, "8": 5, "9": 1}, "Ti": {"4": 3, "5": 11, "6": 7}}, "structure_before_relaxing_made_from_the_r2scan_host": {"lattice_angstrom": [[11.276, 0.061, 0.362], [0.058, 11.04, -0.125], [0.376, -0.13, 12.025]], "positions_angstrom": {"O1": [2.14, 9.88, 2.9], "O2": [3.63, 4.56, 11.23], "O3": [3.22, 4.97, 8.41], "O4": [2.1, 11.0, 0.43], "O5": [11.29, 9.67, 11.74], "O6": [5.73, 1.64, 10.66], "O7": [6.98, 6.11, 3.68], "O8": [2.59, 9.4, 5.46], "O9": [4.28, 10.55, 9.58], "O10": [4.63, 5.08, 3.17], "O11": [5.54, 3.71, 0.81], "O12": [1.53, 6.75, 10.02], "O13": [5.35, 9.68, 12.7], "O14": [8.97, 7.04, 8.96], "O15": [0.37, 9.31, 8.55], "O16": [8.07, 4.92, 1.52], "O17": [10.39, 0.98, 8.86], "O18": [9.94, 7.05, 2.75], "O19": [-0.15, 11.78, 5.2], "O20": [0.63, 2.52, 0.6], "O21": [6.67, 8.73, 8.62], "O22": [0.37, 2.01, 3.26], "O23": [2.42, 8.28, 0.55], "O24": [10.29, 5.78, 11.93], "O25": [4.2, 2.72, 5.02], "O26": [6.93, 2.51, 6.36], "O27": [7.71, 4.92, 7.4], "O28": [10.54, 0.25, 1.98], "O29": [6.43, 3.23, 3.22], "O30": [10.13, 1.13, 11.49], "O31": [0.64, 5.27, 1.4], "O32": [10.93, 3.56, 9.68], "O33": [10.04, 6.41, 5.45], "O34": [6.11, 11.62, 7.82], "O35": [1.06, 6.45, 7.1], "O36": [7.2, 9.19, 2.48], "O37": [3.29, 2.39, 9.82], "O38": [5.06, 2.98, 8.04], "O39": [6.09, 7.84, 5.69], "O40": [0.86, 4.46, 4.18], "O41": [3.58, 0.94, 7.33], "O42": [8.44, 3.21, 11.34], "O43": [5.76, 6.49, 1.13], "O44": [10.09, 4.33, 3.09], "O45": [8.73, 1.11, 3.95], "O46": [5.36, 5.22, 5.94], "O47": [4.18, 8.35, 2.67], "O48": [6.08, 4.64, 9.6], "O49": [1.18, 0.4, 10.26], "O50": [10.3, 9.67, 4.11], "O51": [8.26, 2.51, 8.84], "O52": [4.23, 1.44, 2.59], "O53": [9.02, 9.31, 6.89], "O54": [5.28, 0.24, 5.3], "O55": [1.52, 2.73, 6.12], "O56": [1.11, 7.37, 3.73], "O57": [2.7, 3.57, 2.29], "O58": [9.91, 3.28, 6.23], "O59": [3.58, 7.83, 8.31], "O60": [3.52, 6.88, 4.87], "O61": [9.04, 9.82, 9.95], "O62": [7.53, 8.25, 11.92], "Sr63": [7.97, 4.18, 5.0], "Sr64": [3.69, 2.02, 12.33], "Sr65": [10.15, 5.21, 7.72], "Sr66": [8.67, 10.24, 0.58], "Sr67": [9.08, 2.47, 1.73], "Sr68": [6.44, 10.2, 10.55], "Sr69": [2.88, 4.71, 5.82], "Sr70": [5.87, 6.55, 7.92], "Sr71": [1.45, 1.84, 8.29], "Sr72": [8.78, 0.91, 6.92], "Sr73": [6.44, 11.49, 3.05], "Sr74": [0.22, 8.78, 1.76], "Sr75": [10.63, 7.65, 10.56], "Sr76": [1.16, 4.5, 11.0], "Sr77": [7.72, 5.71, 11.25], "Sr78": [2.66, 0.68, 4.68], "Sr79": [0.17, 8.72, 6.07], "Sr80": [8.3, 8.18, 4.55], "Sr81": [3.26, 5.99, 1.32], "Sr82": [2.47, 9.2, 10.27], "Sr83": [4.75, 9.56, 6.96], "Ti84": [6.33, 5.07, 2.27], "Ti85": [11.11, 6.03, 4.12], "Ti86": [11.38, 2.72, 5.44], "Ti87": [0.38, 0.63, 0.08], "Ti88": [5.36, 6.47, 4.74], "Ti89": [2.29, 6.6, 8.41], "Ti90": [4.55, 3.09, 3.28], "Ti91": [6.87, 2.4, 11.86], "Ti92": [0.91, 3.57, 2.28], "Ti93": [6.06, 8.39, 1.34], "Ti94": [9.81, 5.61, 1.68], "Ti95": [2.75, 8.32, 4.05], "Ti96": [10.36, 0.39, 3.93], "Ti97": [4.26, 4.02, 9.63], "Ti98": [9.67, 2.36, 10.08], "Ti99": [4.56, 1.1, 8.98], "Ti100": [6.92, 3.5, 8.09], "Ti101": [8.45, 8.73, 8.5], "Ti102": [3.23, 9.59, 1.41], "Ti103": [5.26, 1.64, 6.4], "Ti104": [10.87, 10.64, 9.9], "N105": [7.1, 1.14, 0.83]}}, "gap_in_hse06_ev": 4.63, "gap_in_r2scan_ev": 3.29, "levels": [{"charges": "+1/0", "above_valence_edge_in_hse06_ev": 2.34, "below_conduction_edge_in_hse06_ev": 2.29, "above_valence_edge_in_r2scan_ev": 1.39}, {"charges": "0/−1", "above_valence_edge_in_hse06_ev": 1.97, "below_conduction_edge_in_hse06_ev": 2.66, "above_valence_edge_in_r2scan_ev": 1.23}, {"charges": "+1/−1", "above_valence_edge_in_hse06_ev": 2.16, "below_conduction_edge_in_hse06_ev": 2.47, "above_valence_edge_in_r2scan_ev": 1.31}], "vertical_levels": [{"from_charge": "0", "to_charge": "+1", "above_valence_edge_in_hse06_ev": -0.06, "below_conduction_edge_in_hse06_ev": 4.69, "notes_on_hse06": ["Here it lies within the valence band."]}, {"from_charge": "0", "to_charge": "−1", "above_valence_edge_in_hse06_ev": 3.18, "below_conduction_edge_in_hse06_ev": 1.45}, {"from_charge": "−1", "to_charge": "0", "above_valence_edge_in_hse06_ev": 0.78, "below_conduction_edge_in_hse06_ev": 3.85}], "u_by_charge_in_hse06_ev": {"0": -0.38}, "states_in_hse06": [{"charge": "+1", "unpaired_electrons": 0, "carriers": "on or beside the defect", "lowest_of_the_charges_tried_at_fermi_levels": "below 2.16 eV", "formation_energy_in_hse06_ev": 3.08, "formation_energy_in_r2scan_ev": 3.93, "correction_included_in_hse06_ev": 0.07, "bonds_of_the_added_N": "O at 1.49, Ti at 1.89, Sr at 2.56, Sr at 2.61, Sr at 2.74 Å", "new_bonds_between_anions": ["O30–N105 at 1.49 Å"], "unpaired_electrons_tried_in_either_method": [0, 2], "starts": {"HSE06": 1, "r²SCAN": 15}, "largest_force_ev_per_angstrom": 0.016, "relaxed_positions_of_atoms_that_moved_over_0.15_angstrom": {"O2": [3.61, 4.41, 11.26], "O4": [2.1, 11.07, 0.29], "O5": [11.37, 9.88, 11.61], "O10": [4.68, 5.02, 3.01], "O11": [6.14, 3.79, 0.52], "O12": [1.76, 6.79, 10.18], "O15": [0.75, 9.99, 8.56], "O16": [8.17, 5.15, 1.54], "O17": [10.05, 1.01, 8.89], "O20": [0.72, 2.54, 0.73], "O24": [10.42, 6.03, 11.93], "O26": [6.96, 2.53, 6.53], "O30": [8.33, 0.64, 11.36], "O32": [10.98, 3.68, 9.47], "O35": [0.77, 6.84, 7.56], "O42": [9.14, 3.16, 11.65], "O48": [5.92, 4.74, 9.57], "O49": [0.04, 1.23, 10.62], "O51": [8.05, 2.8, 9.42], "O61": [9.27, 9.54, 9.81], "Sr63": [7.85, 4.23, 5.12], "Sr64": [3.84, 2.03, 12.32], "Sr66": [8.73, 10.0, 0.67], "Sr67": [8.84, 2.66, 2.0], "Sr69": [2.96, 4.58, 5.86], "Sr71": [1.42, 1.57, 8.23], "Sr75": [10.83, 7.61, 10.28], "Sr79": [0.2, 8.9, 6.07], "Ti87": [0.38, 0.73, 0.26], "Ti91": [7.23, 2.38, 11.46], "Ti98": [9.84, 2.5, 10.11], "Ti100": [6.85, 3.55, 8.22], "Ti101": [8.43, 8.58, 8.45], "N105": [7.27, 1.1, 0.61]}}, {"charge": "0", "unpaired_electrons": 1, "carriers": "on or beside the defect", "formation_energy_in_hse06_ev": 5.43, "formation_energy_in_r2scan_ev": 5.32, "bonds_of_the_added_N": "Ti at 1.92, Sr at 2.52, Sr at 2.62, Sr at 2.72, Sr at 2.87 Å", "atoms_with_most_spin": [{"atom": "N105", "spin": 0.88}], "unpaired_electrons_tried_in_either_method": [1], "starts": {"HSE06": 1, "r²SCAN": 13}, "largest_force_ev_per_angstrom": 0.016, "relaxed_positions_of_atoms_that_moved_over_0.15_angstrom": {"O3": [3.39, 5.07, 8.41], "O6": [5.6, 1.78, 10.58], "Ti91": [6.83, 2.54, 11.7], "N105": [7.07, 1.13, 0.63]}}, {"charge": "−1", "unpaired_electrons": 0, "lowest_of_the_charges_tried_at_fermi_levels": "above 2.16 eV", "formation_energy_in_hse06_ev": 7.39, "formation_energy_in_r2scan_ev": 6.55, "correction_included_in_hse06_ev": 0.1, "bonds_of_the_added_N": "Ti at 1.76, Sr at 2.46, Sr at 2.58, Sr at 2.58, Sr at 2.88 Å", "unpaired_electrons_tried_in_either_method": [0, 2], "starts": {"HSE06": 1, "r²SCAN": 9}, "largest_force_ev_per_angstrom": 0.026}]}